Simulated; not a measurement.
{"material": "amorphous La₀.₆Al₀.₄O₁.₅ on GaN", "family": "amorphous insulators on GaN and silicon carbide", "design": {"channel": "GaN", "host": "La", "guest": "Al", "share": 0.4, "nitrogen": 0}, "what": "one periodic stack of amorphous La₀.₆Al₀.₄O₁.₅ and GaN(0001), with two interfaces", "formula": "Al17Ga120La25H18N120O72", "method": "Quenched from the melt with the learned potential PET-MAD, and partly relaxed in r²SCAN with the channel's inner planes held. The barriers use this stack's line-up, HSE06 edges for the channel, and dielectric-dependent PBE0 edges for the vibrating glass. The channel is two mirrored halves, whose backs are capped with hydrogen and face each other across a gap.", "check_against_measurements": {"summary": "Barriers for holes were compared with 18 photoemission values from three groups, mostly of simple oxides on GaN. A change of insulator within one group's values was 0.63 eV off, against 1.03 eV for predicting no change, but among the metal oxides alone it was hardly better than predicting no change. Barriers for electrons failed the same check (1.6 eV off, no better than no change), and oxynitrides, the interface's own dipole and the other properties are unchecked.", "properties": {"barrier for holes": {"bar": "missed, with an error in a change of 0.63 eV, where 0.5 was allowed and predicting no change gives 1.03", "least_change_taken_as_resolved": "0.65 eV"}}, "failed": {"barrier for electrons": "an error in a change of 1.63 eV, against a bar of 0.50 and 1.60 for predicting no change"}}, "known_limit": "Against 12 measured cases on GaN and SiC, ten of this method's conduction edges were within about 0.8 eV, as often high as low. MgO's was about 3 eV too low, and that of an oxide of Al and Ti 1.5 eV too high. So a change in the barrier for electrons between insulators was no better than predicting none.", "caveats": ["By our own rule, a cell is partly crystallised if its cations' strongest Bragg peak is over half a perfect crystal's. Glassy ones have 0.15 to 0.4 of it, and some lie between.", "The hybrid's gaps of these glasses can miss those of real films by about 2 eV either way. Silica's is 9.9 eV against a measured 8.9 (Afanas'ev and Stesmans, 2000), and MgO's barriers on GaN are 2.3 eV for holes and 0.1 for electrons, against a measured 1.2 and 2.8 (Supardan and colleagues, 2019)."], "against_photoemission": "This very pair wasn't compared. In the check's La₂O₃ on GaN, the barrier for holes is 0.97 eV below one group's measured value. This design may miss by another amount.", "quench_ps": 13.8, "partly_crystallised": false, "strongest_bragg_peak_of_the_cations": 0.187, "barriers_ev": {"electrons": 1.862, "holes": 0.951}, "r2scan_gap_at_one_k_point_ev": 2.257, "largest_force_left_ev_angstrom": 0.274, "structure_from_learned_potential": {"lattice_angstrom": [[9.567, 5.524, 0.0], [-9.567, 5.524, 0.0], [0.0, 0.0, 46.611]], "sites_fractional": [["Ga", 0.9983, 0.4951, 0.6044], ["Ga", 0.1629, 0.8266, 0.602], ["Ga", 0.0002, 0.9933, 0.601], ["Ga", 0.1626, 0.3275, 0.6028], ["Ga", 0.3297, 0.6637, 0.6008], ["Ga", 0.3386, 0.1676, 0.6025], ["Ga", 0.4915, 0.4985, 0.6033], ["Ga", 0.6673, 0.8346, 0.6], ["Ga", 0.4935, 0.997, 0.6045], ["Ga", 0.6609, 0.3314, 0.5941], ["Ga", 0.8274, 0.6614, 0.5984], ["Ga", 0.83, 0.1664, 0.6042], ["N", 0.1613, 0.6609, 0.5884], ["N", 0.3299, 0.9947, 0.5887], ["N", 0.1682, 0.1626, 0.589], ["N", 0.3266, 0.495, 0.588], ["N", 0.4979, 0.8348, 0.588], ["N", 0.4981, 0.3378, 0.5869], ["N", 0.66, 0.6629, 0.5876], ["N", 0.8362, 0.0028, 0.5886], ["N", 0.6605, 0.1622, 0.5893], ["N", 0.8324, 0.495, 0.5877], ["N", 0.9976, 0.8277, 0.5868], ["N", 0.9962, 0.3293, 0.5889], ["Ga", 0.1658, 0.6659, 0.5465], ["Ga", 0.3331, 0.999, 0.5468], ["Ga", 0.1671, 0.1665, 0.5467], ["Ga", 0.3323, 0.4991, 0.5464], ["Ga", 0.4993, 0.8338, 0.5463], ["Ga", 0.4978, 0.3342, 0.5451], ["Ga", 0.6648, 0.6658, 0.5459], ["Ga", 0.8343, 0.0009, 0.5465], ["Ga", 0.6659, 0.1635, 0.546], ["Ga", 0.8356, 0.5006, 0.5453], ["Ga", 0.0008, 0.8336, 0.5456], ["Ga", 0.9998, 0.333, 0.5471], ["N", 0.0, 0.5, 0.5325], ["N", 0.1667, 0.8333, 0.5325], ["N", 0.0, 0.0, 0.5325], ["N", 0.1667, 0.3333, 0.5325], ["N", 0.3333, 0.6667, 0.5325], ["N", 0.3333, 0.1667, 0.5325], ["N", 0.5, 0.5, 0.5325], ["N", 0.6667, 0.8333, 0.5325], ["N", 0.5, 0.0, 0.5325], ["N", 0.6667, 0.3333, 0.5325], ["N", 0.8333, 0.6667, 0.5325], ["N", 0.8333, 0.1667, 0.5325], ["Ga", 0.0, 0.5, 0.4905], ["Ga", 0.1667, 0.8333, 0.4905], ["Ga", 0.0, 0.0, 0.4905], ["Ga", 0.1667, 0.3333, 0.4905], ["Ga", 0.3333, 0.6667, 0.4905], ["Ga", 0.3333, 0.1667, 0.4905], ["Ga", 0.5, 0.5, 0.4905], ["Ga", 0.6667, 0.8333, 0.4905], ["Ga", 0.5, 0.0, 0.4905], ["Ga", 0.6667, 0.3333, 0.4905], ["Ga", 0.8333, 0.6667, 0.4905], ["Ga", 0.8333, 0.1667, 0.4905], ["N", 0.1667, 0.6667, 0.4768], ["N", 0.3333, 1.0, 0.4768], ["N", 0.1667, 0.1667, 0.4768], ["N", 0.3333, 0.5, 0.4768], ["N", 0.5, 0.8333, 0.4768], ["N", 0.5, 0.3333, 0.4768], ["N", 0.6667, 0.6667, 0.4768], ["N", 0.8333, 1.0, 0.4768], ["N", 0.6667, 0.1667, 0.4768], ["N", 0.8333, 0.5, 0.4768], ["N", 0.0, 0.8333, 0.4768], ["N", 1.0, 0.3333, 0.4768], ["Ga", 0.1667, 0.6667, 0.4348], ["Ga", 0.3333, 1.0, 0.4348], ["Ga", 0.1667, 0.1667, 0.4348], ["Ga", 0.3333, 0.5, 0.4348], ["Ga", 0.5, 0.8333, 0.4348], ["Ga", 0.5, 0.3333, 0.4348], ["Ga", 0.6667, 0.6667, 0.4348], ["Ga", 0.8333, 1.0, 0.4348], ["Ga", 0.6667, 0.1667, 0.4348], ["Ga", 0.8333, 0.5, 0.4348], ["Ga", 0.0, 0.8333, 0.4348], ["Ga", 1.0, 0.3333, 0.4348], ["N", 0.0, 0.5, 0.4211], ["N", 0.1667, 0.8333, 0.4211], ["N", 0.0, 0.0, 0.4211], ["N", 0.1667, 0.3333, 0.4211], ["N", 0.3333, 0.6667, 0.4211], ["N", 0.3333, 0.1667, 0.4211], ["N", 0.5, 0.5, 0.4211], ["N", 0.6667, 0.8333, 0.4211], ["N", 0.5, 0.0, 0.4211], ["N", 0.6667, 0.3333, 0.4211], ["N", 0.8333, 0.6667, 0.4211], ["N", 0.8333, 0.1667, 0.4211], ["Ga", 0.0, 0.5, 0.3791], ["Ga", 0.1667, 0.8333, 0.3791], ["Ga", 0.0, 0.0, 0.3791], ["Ga", 0.1667, 0.3333, 0.3791], ["Ga", 0.3333, 0.6667, 0.3791], ["Ga", 0.3333, 0.1667, 0.3791], ["Ga", 0.5, 0.5, 0.3791], ["Ga", 0.6667, 0.8333, 0.3791], ["Ga", 0.5, 0.0, 0.3791], ["Ga", 0.6667, 0.3333, 0.3791], ["Ga", 0.8333, 0.6667, 0.3791], ["Ga", 0.8333, 0.1667, 0.3791], ["N", 0.1667, 0.6667, 0.3653], ["N", 0.3333, 1.0, 0.3653], ["N", 0.1667, 0.1667, 0.3653], ["N", 0.3333, 0.5, 0.3653], ["N", 0.5, 0.8333, 0.3653], ["N", 0.5, 0.3333, 0.3653], ["N", 0.6667, 0.6667, 0.3653], ["N", 0.8333, 1.0, 0.3653], ["N", 0.6667, 0.1667, 0.3653], ["N", 0.8333, 0.5, 0.3653], ["N", 0.0, 0.8333, 0.3653], ["N", 1.0, 0.3333, 0.3653], ["H", 0.3333, 1.0, 0.3435], ["H", 0.1667, 0.1667, 0.3435], ["H", 0.3333, 0.5, 0.3435], ["H", 0.5, 0.8333, 0.3435], ["H", 0.6667, 0.6667, 0.3435], ["H", 0.6667, 0.1667, 0.3435], ["H", 0.8333, 0.5, 0.3435], ["H", 0.0, 0.8333, 0.3435], ["H", 1.0, 0.3333, 0.3435], ["Ga", 0.9838, 0.4859, 0.0006], ["Ga", 0.1704, 0.8353, 0.0001], ["Ga", 0.9995, 0.0019, 0.0001], ["Ga", 0.1686, 0.3334, 0.0002], ["Ga", 0.3312, 0.666, 0.0066], ["Ga", 0.3332, 0.1665, 0.9999], ["Ga", 0.5109, 0.5061, 0.9995], ["Ga", 0.6601, 0.8333, 0.9974], ["Ga", 0.499, 0.0051, 0.9978], ["Ga", 0.6694, 0.3395, 0.0093], ["Ga", 0.8399, 0.6742, 0.9984], ["Ga", 0.837, 0.1658, 0.9979], ["N", 0.1585, 0.6584, 0.0128], ["N", 0.3358, 0.002, 0.0141], ["N", 0.1681, 0.1678, 0.0144], ["N", 0.3385, 0.5013, 0.0129], ["N", 0.4961, 0.837, 0.0135], ["N", 0.4989, 0.3345, 0.0147], ["N", 0.6722, 0.6737, 0.0133], ["N", 0.828, 0.9973, 0.0129], ["N", 0.6712, 0.1701, 0.0128], ["N", 0.8329, 0.5085, 0.0162], ["N", 0.0051, 0.838, 0.0137], ["N", 0.0003, 0.33, 0.0141], ["Ga", 0.1642, 0.6659, 0.0561], ["Ga", 0.3339, 0.0004, 0.0556], ["Ga", 0.1664, 0.166, 0.0558], ["Ga", 0.3338, 0.4984, 0.0561], ["Ga", 0.5018, 0.8356, 0.056], ["Ga", 0.4974, 0.3331, 0.0569], ["Ga", 0.6684, 0.6684, 0.055], ["Ga", 0.8327, 0.9993, 0.055], ["Ga", 0.6676, 0.1646, 0.0561], ["Ga", 0.8352, 0.5036, 0.0575], ["Ga", 0.0004, 0.8342, 0.0554], ["Ga", 0.9998, 0.3321, 0.0557], ["N", 0.0, 0.5, 0.0695], ["N", 0.1667, 0.8333, 0.0695], ["N", 0.0, 0.0, 0.0695], ["N", 0.1667, 0.3333, 0.0695], ["N", 0.3333, 0.6667, 0.0695], ["N", 0.3333, 0.1667, 0.0695], ["N", 0.5, 0.5, 0.0695], ["N", 0.6667, 0.8333, 0.0695], ["N", 0.5, 0.0, 0.0695], ["N", 0.6667, 0.3333, 0.0695], ["N", 0.8333, 0.6667, 0.0695], ["N", 0.8333, 0.1667, 0.0695], ["Ga", 0.0, 0.5, 0.1114], ["Ga", 0.1667, 0.8333, 0.1114], ["Ga", 0.0, 0.0, 0.1114], ["Ga", 0.1667, 0.3333, 0.1114], ["Ga", 0.3333, 0.6667, 0.1114], ["Ga", 0.3333, 0.1667, 0.1114], ["Ga", 0.5, 0.5, 0.1114], ["Ga", 0.6667, 0.8333, 0.1114], ["Ga", 0.5, 0.0, 0.1114], ["Ga", 0.6667, 0.3333, 0.1114], ["Ga", 0.8333, 0.6667, 0.1114], ["Ga", 0.8333, 0.1667, 0.1114], ["N", 0.1667, 0.6667, 0.1252], ["N", 0.3333, 1.0, 0.1252], ["N", 0.1667, 0.1667, 0.1252], ["N", 0.3333, 0.5, 0.1252], ["N", 0.5, 0.8333, 0.1252], ["N", 0.5, 0.3333, 0.1252], ["N", 0.6667, 0.6667, 0.1252], ["N", 0.8333, 1.0, 0.1252], ["N", 0.6667, 0.1667, 0.1252], ["N", 0.8333, 0.5, 0.1252], ["N", 0.0, 0.8333, 0.1252], ["N", 1.0, 0.3333, 0.1252], ["Ga", 0.1667, 0.6667, 0.1672], ["Ga", 0.3333, 1.0, 0.1672], ["Ga", 0.1667, 0.1667, 0.1672], ["Ga", 0.3333, 0.5, 0.1672], ["Ga", 0.5, 0.8333, 0.1672], ["Ga", 0.5, 0.3333, 0.1672], ["Ga", 0.6667, 0.6667, 0.1672], ["Ga", 0.8333, 1.0, 0.1672], ["Ga", 0.6667, 0.1667, 0.1672], ["Ga", 0.8333, 0.5, 0.1672], ["Ga", 0.0, 0.8333, 0.1672], ["Ga", 1.0, 0.3333, 0.1672], ["N", 0.0, 0.5, 0.1809], ["N", 0.1667, 0.8333, 0.1809], ["N", 0.0, 0.0, 0.1809], ["N", 0.1667, 0.3333, 0.1809], ["N", 0.3333, 0.6667, 0.1809], ["N", 0.3333, 0.1667, 0.1809], ["N", 0.5, 0.5, 0.1809], ["N", 0.6667, 0.8333, 0.1809], ["N", 0.5, 0.0, 0.1809], ["N", 0.6667, 0.3333, 0.1809], ["N", 0.8333, 0.6667, 0.1809], ["N", 0.8333, 0.1667, 0.1809], ["Ga", 0.0, 0.5, 0.2229], ["Ga", 0.1667, 0.8333, 0.2229], ["Ga", 0.0, 0.0, 0.2229], ["Ga", 0.1667, 0.3333, 0.2229], ["Ga", 0.3333, 0.6667, 0.2229], ["Ga", 0.3333, 0.1667, 0.2229], ["Ga", 0.5, 0.5, 0.2229], ["Ga", 0.6667, 0.8333, 0.2229], ["Ga", 0.5, 0.0, 0.2229], ["Ga", 0.6667, 0.3333, 0.2229], ["Ga", 0.8333, 0.6667, 0.2229], ["Ga", 0.8333, 0.1667, 0.2229], ["N", 0.1667, 0.6667, 0.2366], ["N", 0.3333, 1.0, 0.2366], ["N", 0.1667, 0.1667, 0.2366], ["N", 0.3333, 0.5, 0.2366], ["N", 0.5, 0.8333, 0.2366], ["N", 0.5, 0.3333, 0.2366], ["N", 0.6667, 0.6667, 0.2366], ["N", 0.8333, 1.0, 0.2366], ["N", 0.6667, 0.1667, 0.2366], ["N", 0.8333, 0.5, 0.2366], ["N", 0.0, 0.8333, 0.2366], ["N", 1.0, 0.3333, 0.2366], ["H", 0.3333, 1.0, 0.2585], ["H", 0.1667, 0.1667, 0.2585], ["H", 0.3333, 0.5, 0.2585], ["H", 0.5, 0.8333, 0.2585], ["H", 0.6667, 0.6667, 0.2585], ["H", 0.6667, 0.1667, 0.2585], ["H", 0.8333, 0.5, 0.2585], ["H", 0.0, 0.8333, 0.2585], ["H", 1.0, 0.3333, 0.2585], ["O", 0.2719, 0.7956, 0.8124], ["O", 0.813, 0.1997, 0.8249], ["Al", 0.7458, 0.3427, 0.7549], ["O", 0.0041, 0.0253, 0.9608], ["O", 0.0531, 0.1879, 0.9095], ["Al", 0.6825, 0.8369, 0.776], ["O", 0.3205, 0.1757, 0.8982], ["Al", 0.6924, 0.1454, 0.7955], ["O", 0.2986, 0.5028, 0.8296], ["O", 0.8559, 0.3009, 0.7748], ["O", 0.6589, 0.5237, 0.7071], ["O", 0.5438, 0.0475, 0.8189], ["O", 0.518, 0.7646, 0.6864], ["O", 0.813, 0.1667, 0.6435], ["Al", 0.9801, 0.7995, 0.6525], ["O", 0.1642, 0.3234, 0.961], ["O", 0.3469, 0.6786, 0.6399], ["O", 0.4941, 0.977, 0.6458], ["O", 0.1521, 0.3079, 0.6421], ["O", 0.0525, 0.5125, 0.8608], ["La", 0.0285, 0.4097, 0.8154], ["O", 0.2219, 0.8586, 0.9051], ["La", 0.4867, 0.82, 0.8327], ["O", 0.2464, 0.1498, 0.7576], ["O", 0.5221, 0.7357, 0.7916], ["La", 0.6532, 0.6489, 0.6681], ["Al", 0.582, 0.5094, 0.8752], ["O", 0.9776, 0.9517, 0.744], ["Al", 0.9773, 0.9189, 0.7812], ["Al", 0.2547, 0.7784, 0.7282], ["O", 0.2446, 0.6134, 0.9262], ["La", 0.7067, 0.7084, 0.9318], ["O", 0.8715, 0.6913, 0.9596], ["O", 0.2763, 0.2361, 0.8134], ["O", 0.4757, 0.4987, 0.6426], ["Al", 0.1487, 0.0255, 0.7299], ["O", 0.3557, 0.751, 0.873], ["La", 0.9807, 0.1334, 0.6678], ["O", 0.4309, 0.8327, 0.7364], ["O", 0.6025, 0.3985, 0.9004], ["O", 0.9787, 0.6001, 0.809], ["La", 0.5268, 0.1988, 0.8683], ["La", 0.8398, 0.1244, 0.8842], ["O", 0.1628, 0.6686, 0.7583], ["O", 0.898, 0.4347, 0.9653], ["La", 0.698, 0.2513, 0.9391], ["La", 0.2733, 0.4974, 0.6751], ["O", 0.6608, 0.79, 0.7391], ["Al", 0.0124, 0.1797, 0.9463], ["Al", 0.8762, 0.0796, 0.8196], ["O", 0.991, 0.4877, 0.6434], ["O", 0.7946, 0.8921, 0.8977], ["Al", 0.5825, 0.8663, 0.7176], ["La", 0.4189, 0.8522, 0.9241], ["Al", 0.8831, 0.4675, 0.8758], ["La", 0.29, 0.0297, 0.6717], ["O", 0.6144, 0.8071, 0.9594], ["La", 0.9297, 0.2103, 0.738], ["La", 0.0364, 0.6223, 0.9351], ["La", 0.9757, 0.5315, 0.6871], ["La", 0.3726, 0.3594, 0.9312], ["Al", 0.1763, 0.2161, 0.7832], ["O", 0.3717, 0.4744, 0.7187], ["La", 0.3552, 0.0462, 0.7967], ["O", 0.2003, 0.6554, 0.7], ["O", 0.1027, 0.8733, 0.7871], ["La", 0.1707, 0.9968, 0.9324], ["O", 0.0366, 0.3333, 0.6982], ["O", 0.5948, 0.2037, 0.7722], ["O", 0.7441, 0.4951, 0.7629], ["O", 0.8056, 0.783, 0.7867], ["O", 0.5228, 0.034, 0.9594], ["O", 0.7696, 0.9347, 0.8416], ["Al", 0.8242, 0.8386, 0.8642], ["O", 0.7978, 0.3336, 0.7196], ["O", 0.6017, 0.0814, 0.8993], ["O", 0.7486, 0.0173, 0.7846], ["O", 0.9379, 0.6305, 0.8921], ["O", 0.1949, 0.833, 0.9615], ["O", 0.7167, 0.6596, 0.8581], ["O", 0.4052, 0.1819, 0.6385], ["O", 0.1354, 0.3417, 0.7722], ["O", 0.0122, 0.2006, 0.8459], ["O", 0.9989, 0.9617, 0.6411], ["O", 0.456, 0.4565, 0.7816], ["La", 0.2485, 0.5196, 0.8828], ["O", 0.1566, 0.1121, 0.6981], ["Al", 0.1232, 0.7254, 0.7899], ["La", 0.4721, 0.3462, 0.7313], ["O", 0.3101, 0.0371, 0.8448], ["O", 0.8592, 0.3413, 0.9021], ["O", 0.0026, 0.8976, 0.8583], ["O", 0.9377, 0.7493, 0.6886], ["O", 0.5018, 0.4115, 0.8434], ["La", 0.1415, 0.782, 0.8598], ["Al", 0.5014, 0.8229, 0.6522], ["Al", 0.3901, 0.42, 0.8171], ["O", 0.7186, 0.0388, 0.7086], ["O", 0.1409, 0.8194, 0.6418], ["O", 0.2144, 0.9121, 0.7242], ["O", 0.0101, 0.0756, 0.7969], ["O", 0.7535, 0.4045, 0.8489], ["O", 0.4805, 0.1775, 0.701], ["La", 0.6622, 0.1776, 0.6796], ["O", 0.8298, 0.6598, 0.6376], ["La", 0.7414, 0.5457, 0.8136], ["O", 0.3423, 0.1742, 0.9609], ["La", 0.822, 0.6955, 0.734], ["La", 0.3502, 0.5809, 0.7596], ["La", 0.1697, 0.1313, 0.8593], ["O", 0.8517, 0.166, 0.9576], ["O", 0.6578, 0.837, 0.6391], ["O", 0.543, 0.5026, 0.9613], ["O", 0.4794, 0.5568, 0.8965]]}, "structure_after_r2scan": {"lattice_angstrom": [[9.567, 5.524, 0.0], [-9.567, 5.524, 0.0], [0.0, 0.0, 46.611]], "sites_fractional": [["Ga", 0.9926, 0.4906, 0.6054], ["Ga", 0.1624, 0.8263, 0.6024], ["Ga", 0.9939, 0.9919, 0.5998], ["Ga", 0.1676, 0.3374, 0.6014], ["Ga", 0.3314, 0.6649, 0.6014], ["Ga", 0.3227, 0.1605, 0.6037], ["Ga", 0.4946, 0.4979, 0.6039], ["Ga", 0.6675, 0.8307, 0.5991], ["Ga", 0.4997, 0.9978, 0.6024], ["Ga", 0.6635, 0.331, 0.5946], ["Ga", 0.8287, 0.6613, 0.5999], ["Ga", 0.8397, 0.1628, 0.6045], ["N", 0.1596, 0.6583, 0.5894], ["N", 0.3316, 0.9961, 0.5894], ["N", 0.1609, 0.1646, 0.5882], ["N", 0.3345, 0.5011, 0.5875], ["N", 0.4984, 0.8335, 0.5872], ["N", 0.4935, 0.3283, 0.5892], ["N", 0.6622, 0.6598, 0.5873], ["N", 0.832, 0.9983, 0.5868], ["N", 0.6686, 0.1646, 0.5896], ["N", 0.8319, 0.4961, 0.5876], ["N", 0.9981, 0.8272, 0.5869], ["N", 0.9976, 0.3317, 0.5885], ["Ga", 0.1653, 0.6651, 0.5472], ["Ga", 0.3329, 0.9992, 0.5471], ["Ga", 0.1658, 0.1668, 0.5465], ["Ga", 0.3336, 0.5004, 0.5463], ["Ga", 0.4993, 0.8331, 0.546], ["Ga", 0.4969, 0.3332, 0.5462], ["Ga", 0.6656, 0.6654, 0.546], ["Ga", 0.8336, 0.0005, 0.5458], ["Ga", 0.6674, 0.1641, 0.5462], ["Ga", 0.8358, 0.5014, 0.5456], ["Ga", 0.0004, 0.833, 0.5457], ["Ga", 0.9997, 0.3334, 0.547], ["N", 0.0, 0.5, 0.5325], ["N", 0.1667, 0.8333, 0.5325], ["N", 0.0, 0.0, 0.5325], ["N", 0.1667, 0.3333, 0.5325], ["N", 0.3333, 0.6667, 0.5325], ["N", 0.3333, 0.1667, 0.5325], ["N", 0.5, 0.5, 0.5325], ["N", 0.6667, 0.8333, 0.5325], ["N", 0.5, 0.0, 0.5325], ["N", 0.6667, 0.3333, 0.5325], ["N", 0.8333, 0.6667, 0.5325], ["N", 0.8333, 0.1667, 0.5325], ["Ga", 0.0, 0.5, 0.4905], ["Ga", 0.1667, 0.8333, 0.4905], ["Ga", 0.0, 0.0, 0.4905], ["Ga", 0.1667, 0.3333, 0.4905], ["Ga", 0.3333, 0.6667, 0.4905], ["Ga", 0.3333, 0.1667, 0.4905], ["Ga", 0.5, 0.5, 0.4905], ["Ga", 0.6667, 0.8333, 0.4905], ["Ga", 0.5, 0.0, 0.4905], ["Ga", 0.6667, 0.3333, 0.4905], ["Ga", 0.8333, 0.6667, 0.4905], ["Ga", 0.8333, 0.1667, 0.4905], ["N", 0.1667, 0.6667, 0.4768], ["N", 0.3333, 1.0, 0.4768], ["N", 0.1667, 0.1667, 0.4768], ["N", 0.3333, 0.5, 0.4768], ["N", 0.5, 0.8333, 0.4768], ["N", 0.5, 0.3333, 0.4768], ["N", 0.6667, 0.6667, 0.4768], ["N", 0.8333, 1.0, 0.4768], ["N", 0.6667, 0.1667, 0.4768], ["N", 0.8333, 0.5, 0.4768], ["N", 0.0, 0.8333, 0.4768], ["N", 1.0, 0.3333, 0.4768], ["Ga", 0.1667, 0.6667, 0.4348], ["Ga", 0.3333, 1.0, 0.4348], ["Ga", 0.1667, 0.1667, 0.4348], ["Ga", 0.3333, 0.5, 0.4348], ["Ga", 0.5, 0.8333, 0.4348], ["Ga", 0.5, 0.3333, 0.4348], ["Ga", 0.6667, 0.6667, 0.4348], ["Ga", 0.8333, 1.0, 0.4348], ["Ga", 0.6667, 0.1667, 0.4348], ["Ga", 0.8333, 0.5, 0.4348], ["Ga", 0.0, 0.8333, 0.4348], ["Ga", 1.0, 0.3333, 0.4348], ["N", 0.0, 0.5, 0.4211], ["N", 0.1667, 0.8333, 0.4211], ["N", 0.0, 0.0, 0.4211], ["N", 0.1667, 0.3333, 0.4211], ["N", 0.3333, 0.6667, 0.4211], ["N", 0.3333, 0.1667, 0.4211], ["N", 0.5, 0.5, 0.4211], ["N", 0.6667, 0.8333, 0.4211], ["N", 0.5, 0.0, 0.4211], ["N", 0.6667, 0.3333, 0.4211], ["N", 0.8333, 0.6667, 0.4211], ["N", 0.8333, 0.1667, 0.4211], ["Ga", 0.0, 0.5, 0.3791], ["Ga", 0.1667, 0.8333, 0.3791], ["Ga", 0.0, 0.0, 0.3791], ["Ga", 0.1667, 0.3333, 0.3791], ["Ga", 0.3333, 0.6667, 0.3791], ["Ga", 0.3333, 0.1667, 0.3791], ["Ga", 0.5, 0.5, 0.3791], ["Ga", 0.6667, 0.8333, 0.3791], ["Ga", 0.5, 0.0, 0.3791], ["Ga", 0.6667, 0.3333, 0.3791], ["Ga", 0.8333, 0.6667, 0.3791], ["Ga", 0.8333, 0.1667, 0.3791], ["N", 0.1667, 0.6667, 0.3653], ["N", 0.3333, 1.0, 0.3653], ["N", 0.1667, 0.1667, 0.3653], ["N", 0.3333, 0.5, 0.3653], ["N", 0.5, 0.8333, 0.3653], ["N", 0.5, 0.3333, 0.3653], ["N", 0.6667, 0.6667, 0.3653], ["N", 0.8333, 1.0, 0.3653], ["N", 0.6667, 0.1667, 0.3653], ["N", 0.8333, 0.5, 0.3653], ["N", 0.0, 0.8333, 0.3653], ["N", 1.0, 0.3333, 0.3653], ["H", 0.3333, 1.0, 0.3435], ["H", 0.1667, 0.1667, 0.3435], ["H", 0.3333, 0.5, 0.3435], ["H", 0.5, 0.8333, 0.3435], ["H", 0.6667, 0.6667, 0.3435], ["H", 0.6667, 0.1667, 0.3435], ["H", 0.8333, 0.5, 0.3435], ["H", 0.0, 0.8333, 0.3435], ["H", 1.0, 0.3333, 0.3435], ["Ga", 0.9871, 0.4884, 0.0003], ["Ga", 0.1723, 0.8374, 0.9998], ["Ga", 0.0019, 0.0022, 0.0002], ["Ga", 0.1708, 0.3356, 0.001], ["Ga", 0.334, 0.6686, 0.0056], ["Ga", 0.3334, 0.168, 0.9999], ["Ga", 0.5138, 0.5077, 0.9995], ["Ga", 0.6624, 0.8358, 0.9974], ["Ga", 0.5023, 0.01, 0.9969], ["Ga", 0.6701, 0.3398, 0.0086], ["Ga", 0.843, 0.6748, 0.998], ["Ga", 0.8402, 0.1678, 0.9973], ["N", 0.1612, 0.6603, 0.0129], ["N", 0.3384, 0.0044, 0.0139], ["N", 0.169, 0.169, 0.0149], ["N", 0.3416, 0.5043, 0.0132], ["N", 0.4982, 0.8401, 0.0131], ["N", 0.5004, 0.3353, 0.0148], ["N", 0.6752, 0.6759, 0.0132], ["N", 0.8307, 0.9994, 0.0128], ["N", 0.6747, 0.1721, 0.0129], ["N", 0.8342, 0.5083, 0.0158], ["N", 0.0071, 0.8388, 0.0139], ["N", 0.0018, 0.3319, 0.0143], ["Ga", 0.1645, 0.666, 0.0557], ["Ga", 0.3343, 0.0008, 0.0552], ["Ga", 0.1665, 0.1661, 0.0558], ["Ga", 0.3343, 0.4991, 0.0559], ["Ga", 0.5019, 0.836, 0.0555], ["Ga", 0.4976, 0.3331, 0.0566], ["Ga", 0.669, 0.6689, 0.0547], ["Ga", 0.833, 0.9997, 0.0547], ["Ga", 0.668, 0.1649, 0.0556], ["Ga", 0.8352, 0.5036, 0.057], ["Ga", 0.0007, 0.8343, 0.0553], ["Ga", 0.9996, 0.3322, 0.0555], ["N", 0.0, 0.5, 0.0695], ["N", 0.1667, 0.8333, 0.0695], ["N", 0.0, 0.0, 0.0695], ["N", 0.1667, 0.3333, 0.0695], ["N", 0.3333, 0.6667, 0.0695], ["N", 0.3333, 0.1667, 0.0695], ["N", 0.5, 0.5, 0.0695], ["N", 0.6667, 0.8333, 0.0695], ["N", 0.5, 0.0, 0.0695], ["N", 0.6667, 0.3333, 0.0695], ["N", 0.8333, 0.6667, 0.0695], ["N", 0.8333, 0.1667, 0.0695], ["Ga", 0.0, 0.5, 0.1114], ["Ga", 0.1667, 0.8333, 0.1114], ["Ga", 0.0, 0.0, 0.1114], ["Ga", 0.1667, 0.3333, 0.1114], ["Ga", 0.3333, 0.6667, 0.1114], ["Ga", 0.3333, 0.1667, 0.1114], ["Ga", 0.5, 0.5, 0.1114], ["Ga", 0.6667, 0.8333, 0.1114], ["Ga", 0.5, 0.0, 0.1114], ["Ga", 0.6667, 0.3333, 0.1114], ["Ga", 0.8333, 0.6667, 0.1114], ["Ga", 0.8333, 0.1667, 0.1114], ["N", 0.1667, 0.6667, 0.1252], ["N", 0.3333, 1.0, 0.1252], ["N", 0.1667, 0.1667, 0.1252], ["N", 0.3333, 0.5, 0.1252], ["N", 0.5, 0.8333, 0.1252], ["N", 0.5, 0.3333, 0.1252], ["N", 0.6667, 0.6667, 0.1252], ["N", 0.8333, 1.0, 0.1252], ["N", 0.6667, 0.1667, 0.1252], ["N", 0.8333, 0.5, 0.1252], ["N", 0.0, 0.8333, 0.1252], ["N", 1.0, 0.3333, 0.1252], ["Ga", 0.1667, 0.6667, 0.1672], ["Ga", 0.3333, 1.0, 0.1672], ["Ga", 0.1667, 0.1667, 0.1672], ["Ga", 0.3333, 0.5, 0.1672], ["Ga", 0.5, 0.8333, 0.1672], ["Ga", 0.5, 0.3333, 0.1672], ["Ga", 0.6667, 0.6667, 0.1672], ["Ga", 0.8333, 1.0, 0.1672], ["Ga", 0.6667, 0.1667, 0.1672], ["Ga", 0.8333, 0.5, 0.1672], ["Ga", 0.0, 0.8333, 0.1672], ["Ga", 1.0, 0.3333, 0.1672], ["N", 0.0, 0.5, 0.1809], ["N", 0.1667, 0.8333, 0.1809], ["N", 0.0, 0.0, 0.1809], ["N", 0.1667, 0.3333, 0.1809], ["N", 0.3333, 0.6667, 0.1809], ["N", 0.3333, 0.1667, 0.1809], ["N", 0.5, 0.5, 0.1809], ["N", 0.6667, 0.8333, 0.1809], ["N", 0.5, 0.0, 0.1809], ["N", 0.6667, 0.3333, 0.1809], ["N", 0.8333, 0.6667, 0.1809], ["N", 0.8333, 0.1667, 0.1809], ["Ga", 0.0, 0.5, 0.2229], ["Ga", 0.1667, 0.8333, 0.2229], ["Ga", 0.0, 0.0, 0.2229], ["Ga", 0.1667, 0.3333, 0.2229], ["Ga", 0.3333, 0.6667, 0.2229], ["Ga", 0.3333, 0.1667, 0.2229], ["Ga", 0.5, 0.5, 0.2229], ["Ga", 0.6667, 0.8333, 0.2229], ["Ga", 0.5, 0.0, 0.2229], ["Ga", 0.6667, 0.3333, 0.2229], ["Ga", 0.8333, 0.6667, 0.2229], ["Ga", 0.8333, 0.1667, 0.2229], ["N", 0.1667, 0.6667, 0.2366], ["N", 0.3333, 1.0, 0.2366], ["N", 0.1667, 0.1667, 0.2366], ["N", 0.3333, 0.5, 0.2366], ["N", 0.5, 0.8333, 0.2366], ["N", 0.5, 0.3333, 0.2366], ["N", 0.6667, 0.6667, 0.2366], ["N", 0.8333, 1.0, 0.2366], ["N", 0.6667, 0.1667, 0.2366], ["N", 0.8333, 0.5, 0.2366], ["N", 0.0, 0.8333, 0.2366], ["N", 1.0, 0.3333, 0.2366], ["H", 0.3333, 1.0, 0.2585], ["H", 0.1667, 0.1667, 0.2585], ["H", 0.3333, 0.5, 0.2585], ["H", 0.5, 0.8333, 0.2585], ["H", 0.6667, 0.6667, 0.2585], ["H", 0.6667, 0.1667, 0.2585], ["H", 0.8333, 0.5, 0.2585], ["H", 0.0, 0.8333, 0.2585], ["H", 1.0, 0.3333, 0.2585], ["O", 0.3106, 0.8227, 0.8111], ["O", 0.8526, 0.2197, 0.824], ["Al", 0.789, 0.3694, 0.7535], ["O", 0.0109, 0.0244, 0.9612], ["O", 0.0776, 0.1891, 0.9114], ["Al", 0.7097, 0.8557, 0.7771], ["O", 0.3449, 0.1909, 0.8991], ["Al", 0.733, 0.1755, 0.7946], ["O", 0.3223, 0.5041, 0.8285], ["O", 0.8917, 0.3206, 0.7742], ["O", 0.7037, 0.5233, 0.7043], ["O", 0.5853, 0.089, 0.8189], ["O", 0.5316, 0.7881, 0.6864], ["O", 0.8584, 0.1531, 0.6429], ["Al", 0.9808, 0.8128, 0.6522], ["O", 0.1699, 0.3289, 0.9621], ["O", 0.3528, 0.6938, 0.6403], ["O", 0.5147, 0.991, 0.6434], ["O", 0.1853, 0.3631, 0.6401], ["O", 0.0853, 0.5207, 0.8608], ["La", 0.066, 0.4293, 0.8147], ["O", 0.2481, 0.8687, 0.9054], ["La", 0.5291, 0.8625, 0.833], ["O", 0.2834, 0.1647, 0.7574], ["O", 0.5517, 0.7592, 0.7938], ["La", 0.652, 0.6504, 0.6705], ["Al", 0.6171, 0.5171, 0.8767], ["O", 0.0106, 0.9728, 0.7431], ["Al", 0.0069, 0.9351, 0.7804], ["Al", 0.2635, 0.7704, 0.7307], ["O", 0.2748, 0.6234, 0.9253], ["La", 0.7182, 0.7163, 0.9325], ["O", 0.8777, 0.6922, 0.9595], ["O", 0.3131, 0.2489, 0.812], ["O", 0.4921, 0.499, 0.643], ["Al", 0.1837, 0.034, 0.7312], ["O", 0.3938, 0.7707, 0.8722], ["La", 0.0836, 0.1635, 0.6649], ["O", 0.4397, 0.8239, 0.7373], ["O", 0.6446, 0.4066, 0.9007], ["O", 0.0177, 0.6278, 0.8127], ["La", 0.5582, 0.2108, 0.8666], ["La", 0.8722, 0.1354, 0.8847], ["O", 0.1827, 0.6643, 0.761], ["O", 0.9127, 0.4434, 0.9643], ["La", 0.7174, 0.2696, 0.9364], ["La", 0.2793, 0.5224, 0.6786], ["O", 0.6718, 0.7955, 0.7406], ["Al", 0.0233, 0.1809, 0.9473], ["Al", 0.9111, 0.0973, 0.82], ["O", 0.9496, 0.4628, 0.6439], ["O", 0.8162, 0.8982, 0.8979], ["Al", 0.5965, 0.8761, 0.7192], ["La", 0.4483, 0.8682, 0.9235], ["Al", 0.9142, 0.4774, 0.8747], ["La", 0.3253, 0.0065, 0.6729], ["O", 0.6187, 0.8138, 0.9593], ["La", 0.9584, 0.2141, 0.739], ["La", 0.0638, 0.6277, 0.9338], ["La", 0.9601, 0.5576, 0.6854], ["La", 0.3738, 0.3647, 0.932], ["Al", 0.2095, 0.2294, 0.7826], ["O", 0.422, 0.5001, 0.7144], ["La", 0.3897, 0.0686, 0.7956], ["O", 0.1922, 0.6615, 0.7002], ["O", 0.1329, 0.8895, 0.7853], ["La", 0.1801, 0.0005, 0.9306], ["O", 0.0705, 0.3168, 0.6984], ["O", 0.634, 0.232, 0.7702], ["O", 0.8109, 0.5317, 0.7625], ["O", 0.8346, 0.803, 0.7859], ["O", 0.5339, 0.0501, 0.9589], ["O", 0.8022, 0.949, 0.8412], ["Al", 0.8515, 0.8485, 0.8644], ["O", 0.8389, 0.3531, 0.7183], ["O", 0.6305, 0.0897, 0.8975], ["O", 0.7768, 0.0359, 0.7842], ["O", 0.9686, 0.6398, 0.8912], ["O", 0.2002, 0.8359, 0.9616], ["O", 0.7451, 0.6686, 0.8582], ["O", 0.2887, 0.1407, 0.6419], ["O", 0.176, 0.3579, 0.7709], ["O", 0.0446, 0.212, 0.8464], ["O", 0.9752, 0.9558, 0.6388], ["O", 0.5171, 0.4895, 0.7856], ["La", 0.2909, 0.5412, 0.8804], ["O", 0.2318, 0.1337, 0.7], ["Al", 0.1548, 0.7431, 0.7907], ["La", 0.4849, 0.332, 0.7207], ["O", 0.3397, 0.0478, 0.8446], ["O", 0.8882, 0.3516, 0.9013], ["O", 0.0322, 0.9125, 0.86], ["O", 0.9532, 0.7815, 0.689], ["O", 0.5237, 0.4144, 0.8465], ["La", 0.1702, 0.7944, 0.8592], ["Al", 0.5145, 0.8334, 0.6514], ["Al", 0.4255, 0.4308, 0.8183], ["O", 0.7353, 0.0466, 0.713], ["O", 0.1358, 0.818, 0.6419], ["O", 0.2435, 0.9168, 0.7258], ["O", 0.0413, 0.0928, 0.7961], ["O", 0.7854, 0.4178, 0.8476], ["O", 0.53, 0.1908, 0.691], ["La", 0.7319, 0.1906, 0.6781], ["O", 0.833, 0.6605, 0.6394], ["La", 0.7719, 0.5602, 0.8129], ["O", 0.3376, 0.1771, 0.9611], ["La", 0.8349, 0.7115, 0.7346], ["La", 0.3968, 0.5918, 0.7619], ["La", 0.2047, 0.147, 0.8588], ["O", 0.8627, 0.1697, 0.9574], ["O", 0.6553, 0.8241, 0.6376], ["O", 0.5498, 0.5041, 0.9617], ["O", 0.514, 0.5637, 0.8981]]}, "definitions": "The barrier for holes is the channel's valence edge less the insulator's, and that for electrons is the insulator's conduction edge less the channel's. By our own rule, the glass's valence edge passes over one filled level for every 20 anions, which in oxides usually puts it 0.2 to 0.7 eV under the highest, and with nitrogen can put it further. Its conduction edge passes over up to as many empty levels that are spread over fewer than ten atoms.", "run_times": ["r²SCAN and HSE06 on the channel's crystal (4 atoms): 11 s on 16 vCPUs (Intel Xeon).", "melt, quench and vibrations of the glass with PET-MAD, 6 runs (100 atoms): 806 to 864 s each on 4 vCPUs (Intel Xeon).", "r²SCAN relaxation of the glass in the DFT code, 6 runs (100 atoms): 93 to 363 s each on 16 vCPUs (AMD EPYC, Intel Xeon).", "levels of the glass in the DFT code, once with HSE06 and twice with dielectric-dependent PBE0, 6 runs (100 atoms): 216 to 385 s each on 16 vCPUs (AMD EPYC).", "melt and quench of the insulator on the channel with PET-MAD, 10 runs (282 atoms): 1,189 to 6,987 s each on 16 vCPUs (AMD EPYC).", "r²SCAN relaxation of the stack in the DFT code, 10 runs (372 atoms): 440 to 746 s each on 16 vCPUs (AMD EPYC, Intel Xeon)."]}